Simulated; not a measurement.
{"formula": "BaSm2PdO5", "space_group": "P4/mbm", "property": "lattice thermal conductivity", "of": {"temperature_K": 600}, "method": {"name": "the phonons' Boltzmann equation with three-phonon, four-phonon and isotope scattering, and wave-like tunnelling between branches, on forces from r²SCAN", "program": "Our DFT code, phono3py 4.13 and FourPhonon 1.3, with our own scripts for the force constants", "known_error": "In our test of r²SCAN near 300 K on 7 crystals with such strongly damped phonons, it was typically a factor of 1.4 from the measured value, and mostly too low."}, "notes": ["The conductivity is a mean over directions, for the perfect lattice as it is at 0 K, whether or not that survives to this temperature.", "The force constants were fitted to the forces in 66 randomly displaced supercells, with Born charges found by perturbation theory in our DFT code with r²SCAN.", "The strongest bonds set the cubic forces' share, which says little of a loosely held atom.", "The carriers' medians are weighted by the heat that each mode carries, and that of the free path needn't be the product of the other two. These medians follow whichever modes still carry the heat, so more scattering can raise them.", "Branches are counted from the lowest at each wavevector.", "The phonons' mesh has 441 wavevectors, and a listed mode's share of the heat is that of all its equivalent wavevectors together. The modes nearest Γ also stand for the longer waves that the mesh misses, so their shares, and those of the lowest frequencies, depend on the mesh. The four-phonon rates are sampled at random, so the lifetime and share of a mode that is scattered mostly that way can be far off.", "Tunnelling between branches is in the conductivity, and is left out of the shares of the heat and of the medians.", "The 4f levels of Sm, which scatter phonons and hold heat in a real crystal, are left out.", "Wavevectors q are in the reciprocal axes of the conventional cell.", "Our tests of these vibrations against measurement had no crystal with a partly filled 4f shell in the core.", "The remaining notes are on the crystal's structure and ground state.", "Sm is calculated as trivalent, with its 4f electrons held in the core, so their moment and levels are left out. Its PAW file is pslibrary's, regenerated with an added f projector that was set by agreement with VASP.", "Sm's empty 4f level may really lie below the conduction band, and narrow the gap.", "The gap in r²SCAN is usually too narrow, unless a real 4f level lies inside it."], "caution": "Some of these results are doubtful; see the notes after them.", "values": {"conductivity_W_per_m_K": 1.9, "conductivity_by_axis_W_per_m_K": {"a": 1.8, "b": 1.8, "c": 2.1}, "isotopically_pure_conductivity_W_per_m_K": 1.9, "conductivity_in_100_nm_grains_W_per_m_K": 1.7, "conductivity_by_axis_within_one_100_nm_grain_W_per_m_K": {"a": 1.6, "b": 1.6, "c": 1.9}, "frequency_below_which_heat_is_carried_in_100_nm_grains_cm-1": {"50%": 75, "90%": 380}, "percent_of_heat_by_the_lowest_three_branches_in_100_nm_grains": 50, "lattice_thermal_diffusivity_mm2_per_s": 0.69, "isochoric_heat_capacity_MJ_per_m3_K": 2.71, "heat_carriers": {"median_free_path_nm": 4.9, "median_speed_km_per_s": 2.5, "median_lifetime_ps": 2.2, "percent_of_heat_capacity_that_carries_half_the_heat": 1.4}, "frequency_below_which_heat_is_carried_cm-1": {"50%": 61, "90%": 353}, "percent_of_heat_by_frequency_cm-1": {"0 to 100": 62, "100 to 200": 18, "200 to 300": 7, "300 to 400": 5, "400 to 500": 1, "500 to 600": 1, "600 to 700": 6}, "percent_of_heat_by_branch": {"1": 16, "2": 21, "3": 20, "4": 1, "5": 2, "6": 1, "7 to 54": 40}, "modes_that_carry_the_most_heat": [{"branch": 2, "at": "q = (1/7, 0, 1/9)", "equivalent_wavevectors": 8, "frequency_cm-1": 29, "speed_km_per_s": 2.9, "lifetime_ps": 14, "percent_of_heat": 4.3}, {"branch": 3, "at": "q = (1/7, 0, 0)", "equivalent_wavevectors": 4, "frequency_cm-1": 37, "speed_km_per_s": 5.0, "lifetime_ps": 8.1, "percent_of_heat": 4.3}, {"branch": 3, "at": "q = (0, 0, 1/9)", "equivalent_wavevectors": 2, "frequency_cm-1": 36, "speed_km_per_s": 5.6, "lifetime_ps": 14, "percent_of_heat": 4.0}, {"branch": 3, "at": "q = (1/7, 0, 1/9)", "equivalent_wavevectors": 8, "frequency_cm-1": 48, "speed_km_per_s": 4.8, "lifetime_ps": 4.9, "percent_of_heat": 3.9}, {"branch": 2, "at": "q = (1/7, 0, 0)", "equivalent_wavevectors": 4, "frequency_cm-1": 22, "speed_km_per_s": 3.0, "lifetime_ps": 16, "percent_of_heat": 3.1}, {"branch": 1, "at": "q = (1/7, 0, 1/9)", "equivalent_wavevectors": 8, "frequency_cm-1": 27, "speed_km_per_s": 2.8, "lifetime_ps": 7.9, "percent_of_heat": 2.1}, {"branch": 3, "at": "q = (1/7, 1/7, 1/9)", "equivalent_wavevectors": 8, "frequency_cm-1": 61, "speed_km_per_s": 4.5, "lifetime_ps": 3.3, "percent_of_heat": 2.1}, {"branch": 2, "at": "q = (1/7, 1/7, 1/9)", "equivalent_wavevectors": 8, "frequency_cm-1": 36, "speed_km_per_s": 2.9, "lifetime_ps": 8.1, "percent_of_heat": 2.0}], "heat_capacity_weighted_anharmonic_linewidth_percent_of_frequency": 6.3, "cubic_forces_at_classical_thermal_displacements_percent_of_harmonic": 21, "four_phonon_percent_of_heat_carrying_phonons_scattering": 16, "tunnelling_percent_of_conductivity": 29}, "structure": {"cell": {"a": 6.665, "c": 5.894}, "sites": [["Ba", "2a", 0, 0, 0], ["Sm", "4h", 0.1727, 0.6727, 0.5], ["Pd", "2d", 0, 0.5, 0], ["O", "2b", 0, 0, 0.5], ["O", "8k", 0.3592, 0.8592, 0.2534]], "relaxed_in": "r²SCAN", "starting_structure": "a measured one from the Crystallography Open Database"}, "ground_state": {"method": "r²SCAN", "program": "our DFT code", "energy_above_hull_meV_per_atom": 0, "magnetic_order_without_4f_moments": "none"}, "notes_on_the_results": {"notes": ["The conductivity would be 16% higher without four-phonon scattering, and unchanged in the relaxation-time approximation.", "Our own correction for the longest sound waves, which phono3py's mesh samples poorly, gives 9% of the conductivity.", "The grains' walls are taken to scatter every phonon. The conductivity in grains includes 0.55 W/(m K) of tunnelling, which was calculated again with the walls' scattering added to the modes' widths. The values by axis within one grain include tunnelling.", "Tunnelling isn't calculated again for the mean values without four-phonon scattering and with one isotope of each element, but is held at 0.55 W/(m K).", "By the fitted force constants, the lowest optical mode at Γ is 82 cm⁻¹, moving the atoms mostly perpendicular to c, with 100% of its kinetic energy on Sm; and the lowest mode of the waves that double the cell, at X, is 61 cm⁻¹, moving the atoms mostly along c, with 49% of its kinetic energy on Ba and 37% on Sm. A mode can be low because its atoms are heavy, so these shares needn't show which atom is held most loosely.", "At 600 K its phonons are strongly damped. Heat then also shifts their frequencies, which is left out, and can change the value by a third or more.", "A separate calculation of its harmonic spectrum, by frozen waves, found no imaginary mode at its own wavevectors."]}, "run_times": {"this_property": ["Drawing of randomly displaced supercells: 2 s on 4 vCPUs (AMD EPYC).", "Our DFT code, r²SCAN single point, 64 runs: from 10 s (72 atoms, 4 k-points) to 29 s (90 atoms, 2×2×2 k-mesh) on 16 vCPUs (AMD EPYC), summing to 18 min.", "Our DFT code, r²SCAN single point, 6 runs (54 atoms): from 21 s (4 k-points) to 33 s (6 k-points) on 4 vCPUs (AMD EPYC), summing to 2.7 min.", "Our DFT code, r²SCAN DFPT permittivity and Born charges with their ground state (18 atoms, 54 k-points, 96-point k-mesh for the field's response in a reduced basis): 2.4 min on 16 vCPUs (AMD EPYC).", "phono3py and FourPhonon, phonon Boltzmann transport with three-phonon scattering and randomly sampled four-phonon processes, after a fit of force constants to given forces (18 atoms, 441 three-phonon q-points): 2.9 min on 16 vCPUs (AMD EPYC).", "Together these used 6.3 vCPU-hours."]}}